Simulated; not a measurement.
{"formula": "Ag2ScInO4", "space_group": "P-3m1", "property": "dielectric response", "method": {"name": "r²SCAN perturbation theory, at 0 K", "program": "dft", "known_error": "In our tests against measurements, in r²SCAN, electronic permittivities over 5, in transition metals' compounds, were typically 16% too high (12 crystals), and static ones under 20 in those compounds were 13% off (10, mostly measured at room temperature)."}, "notes": ["In our tests on crystals that have gaps under 1.5 eV and no Pb or Bi, the electronic permittivity was up to 40% off.", "The indices and the reflectance, at normal incidence, hold well below the gap and above the vibrations, and the polarisability is by Clausius and Mossotti's relation. A single permittivity is a mean over directions, and the single index and the reflectance follow from the mean electronic permittivity. The principal indices are listed lowest first, and the birefringence is their spread.", "Tensors have x along a and y in the plane of a and b, and a Born tensor is that of the atom at its site's listed position, with a row for each direction of the field. An element's sites are numbered in the structure's order.", "The listed frequencies are harmonic, at Γ and transverse, with each degenerate set given once. Stability away from Γ wasn't calculated.", "The remaining notes are on the crystal's structure and ground state.", "r²SCAN puts Cu's and Ag's filled d levels too high, so such a compound's gap is typically 0.8 to 1.5 eV too narrow, and can close."], "values": {"static_permittivity": 10.5, "electronic_permittivity": 5.23, "ionic_permittivity": 5.27, "refractive_index": 2.29, "principal_refractive_indices": [2.233, 2.314, 2.314], "birefringence": 0.081, "reflectance_below_the_gap": 0.153, "electronic_polarisability_Å3_per_formula_unit": 15.9, "static_permittivity_tensor": [[11.8, 0, 0], [0, 11.8, 0], [0, 0, 7.89]], "electronic_permittivity_tensor": [[5.36, 0, 0], [0, 5.36, 0], [0, 0, 4.99]], "born_charges_e": [{"site": "Ag", "mean": 0.98, "tensor": [[0.52, 0, 0], [0, 0.52, 0], [0, 0, 1.9]]}, {"site": "Sc", "mean": 3.92, "tensor": [[4.32, 0, 0], [0, 4.32, 0], [0, 0, 3.12]]}, {"site": "In", "mean": 3.24, "tensor": [[3.45, 0, 0], [0, 3.45, 0], [0, 0, 2.83]]}, {"site": "O1", "mean": -2.42, "tensor": [[-2.41, 0, 0], [0, -2.41, 0], [0, 0, -2.45]]}, {"site": "O2", "mean": -2.14, "tensor": [[-1.99, 0, 0], [0, -1.99, 0], [0, 0, -2.43]]}], "infrared_active_frequencies_cm-1": [30, 88, 186, 287, 324, 368, 531, 635], "permittivity_that_each_adds": [0.02, 0.0, 0.0, 0.05, 2.51, 1.78, 0.9, 0.02], "other_optical_frequencies_cm-1": [62, 175, 351, 389, 624, 663], "highest_polar_longitudinal_frequency_cm-1": 671}, "structure": {"cell": {"a": 3.243, "c": 12.524}, "sites": [["Ag", "2d", "1/3", "2/3", 0.246], ["Sc", "1a", 0, 0, 0], ["In", "1b", 0, 0, 0.5], ["O", "2d", "1/3", "2/3", 0.0805], ["O", "2d", "1/3", "2/3", 0.4126]], "relaxed_in": "r²SCAN", "starting_structure": "a calculated one from the Open Quantum Materials Database"}, "ground_state": {"method": "r²SCAN", "program": "dft", "energy_above_hull_meV_per_atom": 3, "magnetic_order": "none"}, "notes_on_the_results": {"notes": ["Of the 5.27 that the ions add to the mean permittivity, 2.51 comes from the vibration at 324 cm⁻¹ (kinetic energy 62% O and 37% Sc), 1.78 from that at 368 cm⁻¹ (80% O and 19% In) and 0.90 from that at 531 cm⁻¹ (85% O). The polar vibrations' mean frequency, weighted by what each adds and taken over inverse squares, is 359 cm⁻¹. That leaves out those under 324 cm⁻¹, which together add only 0.07.", "The lowest optical vibration's kinetic energy is 40% In, 29% O and 27% Sc, and the highest one's 94% O.", "The structure's symmetry forbids piezoelectricity."]}, "run_times": {"this_property": ["r²SCAN DFPT Γ-point phonons, permittivity and Born charges with their ground state (8 atoms, 225 k-points, further k-points of its own for the field's response): 25 s on 16 vCPUs (AMD EPYC)."]}}